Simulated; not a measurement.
{"formula": "Ti3Co2Ag", "space_group": "P4/mmm", "property": "electric field gradients and quadrupole couplings", "method": {"name": "r²SCAN", "program": "dft", "known_error": "In our tests on 74 crystals, none a known magnet or with a U, 83 quadrupole couplings lay typically 10% from the measured ones, but small ones can be far off, and in four salts with nearly degenerate d orbitals Fe's Mössbauer splittings were mostly 1.6 to 3 times too large."}, "notes": ["The gradients are for atoms at rest. Vzz is the tensor's principal value of largest size. A coupling is the size of eQVzz/h, for the isotope's tabulated quadrupole moment Q (Stone, IAEA, INDC(NDS)-0833, 2021). A site's number counts its element's sites in the structure's order.", "The gradients are those of the magnetic state, whose order, uneven filling of the orbitals or slight distortion can give a site a gradient or an asymmetry that the structure's symmetry forbids. Where it makes a site's atoms differ, the largest is given. An NQR line leaves out the hyperfine field of that order, which would split it.", "The remaining notes are on the crystal's structure and ground state.", "r²SCAN puts the magnetic metals Cr, Fe and Co too low in energy beside many of their compounds, so one that has been made can seem unstable, most of all where that element is among its competing phases.", "r²SCAN can give a metal moments that are too large, or that the real one lacks, and can choose the wrong order."], "caution": "Some of these results are doubtful; see the notes after them.", "structure": {"cell": {"a": 2.93, "c": 10.211}, "sites": [["Ti", "1a", 0, 0, 0], ["Ti", "2g", 0, 0, 0.2988], ["Co", "2h", 0.5, 0.5, 0.1455], ["Ag", "1d", 0.5, 0.5, 0.5]], "relaxed_in": "r²SCAN", "starting_structure": "a guess, made by putting other elements into a known structure and scaling its cell"}, "values": {"sites": {"Ti1": {"Vzz_1e21_V_per_m2": 0.24, "asymmetry": 0.0, "isotope": "49Ti", "quadrupole_coupling_size_MHz": 1.43, "highest_NQR_line_MHz": 0.307}, "Ti2": {"Vzz_1e21_V_per_m2": 1.96, "asymmetry": 0.0, "isotope": "49Ti", "quadrupole_coupling_size_MHz": 11.7, "highest_NQR_line_MHz": 2.51}, "Co": {"Vzz_1e21_V_per_m2": 0.4, "asymmetry": 0.0, "Vzz_axis": "along c", "isotope": "59Co", "quadrupole_coupling_size_MHz": 4.02, "highest_NQR_line_MHz": 0.862}, "Ag": {"Vzz_1e21_V_per_m2": -3.03, "asymmetry": 0.0}}}, "ground_state": {"method": "r²SCAN", "program": "dft", "energy_above_hull_meV_per_atom": 72, "magnetic_order": "ferromagnetic"}, "notes_on_the_results": {"notes": ["By Löwdin's projections, Co's d orbitals hold 7.80 electrons, and dxy + dx²−y² − (dxz + dyz)/2 − dz² is −0.01, with z along the axis of Vzz. These counts move charge from anions to cations, so they compare only between sites with like neighbours, and to about 0.03 electron. A positive imbalance makes Vzz more positive, but uneven p orbitals, which aren't counted, often outweigh it.", "At Ti1, Ti2 and Ag, a coarser mesh of k-points may change the gradient by up to a quarter, or by 0.04 × 10²¹ V/m² where it is small."]}, "run_times": {"this_property": ["r²SCAN single point with electric field gradients, 2 runs (6 atoms, spin-polarised): 32 s (2,048 k-points) and 61 s (4,500 k-points) on 16 vCPUs (AMD EPYC).", "r²SCAN single point (6 atoms, 1,152 k-points, spin-polarised): 82 s on 4 vCPUs (AMD EPYC).", "Together these used 30 vCPU-minutes."]}}